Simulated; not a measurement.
{"material": "amorphous Si₅₅Mg₄₅ oxynitride with 10% N", "family": "silicate glasses and oxynitrides", "design": {"base": "Si", "second": "Mg", "second_percent": 45, "third": null, "third_percent": 0, "fourth": null, "fourth_percent": 0, "nitrogen": 10}, "nominal_atomic_percent": {"Mg": 18.17, "N": 5.96, "O": 53.65, "Si": 22.21}, "method": "One cell of this glass, which learned potentials quenched from the melt and DFT then relaxed. One cell's values scatter about the glass's. Springs kept the hot anions from pairing. So fast a quench leaves more disorder than a real glass has, and the composition may really crystallise or unmix. VASP then calculated the cells in r²SCAN+rVV10 at one k-point, without spin. A cell counts as relaxed if no force is over 0.15 eV/Å. A learned potential proposes how the ions follow a strain or a field, and directions in which it slides are pinned. That can leave one cell's modulus a fifth too high. The moduli are Voigt's averages, an upper bound. Neighbours are counted within 1.32 times the cation's usual distance to its three nearest anions, and their means are over the cations. The mean bond length averages each kind of bond's median. The formation energy is from the elements' crystals and molecules, whose runs had their own cutoff and k-meshes, with no correction. The electrons' responses are plain r²SCAN's. The spectrum is of independent electrons on a finer mesh, with the empty bands raised by HSE06's shift. Tauc's line is fitted where α is 30,000 to 200,000 per cm, and no gap is given where it ends well below the cells' lowest transitions. The index is at 633 nm, from ε∞ in a finite field, with that spectrum's dispersion.", "check_against_measurements": {"summary": "Against measurements on dense films and bulk glasses of oxides and oxynitrides, this method's mean error, and its root-mean-square error in a change, were: density 1% low and 5% (45 cases); Young's modulus 18% low and 21% (29 cases); index 1% high and 3% (34 cases); dielectric constant κ 3% low and 37% (76 cases); Tauc gap 13% low and 23% (31 cases, and 1 with no value). Over amorphous materials of all sorts, they were 1% high and 2% for 50 bond lengths, and 1% high and 13% for 53 coordination numbers. No formation energy or thermal conductivity was compared.", "properties": {"density": {"bar": "met", "least_change_taken_as_resolved": "12%"}, "Young's modulus": {"bar": "missed, with an error in a change of 21% (23% among films), against a bar of 11% and 64% for predicting no change", "least_change_taken_as_resolved": "26%"}, "refractive index": {"bar": "missed, with an error in a change of 4.1% among films, against a bar of 3.5% and 19% for predicting no change", "least_change_taken_as_resolved": "7%"}, "dielectric constant κ": {"bar": "missed, with an error in a change of 37% (45% among films), against a bar of 15% and 90% for predicting no change", "least_change_taken_as_resolved": "45%"}, "Tauc gap": {"bar": "missed, with an error in a change of 23%, against a bar of 9% and 39% for predicting no change", "least_change_taken_as_resolved": "26%"}, "mean bond length": {"bar": "missed, with an error in a change of 2.7% among films, against a bar of 2% and 22% for predicting no change", "least_change_taken_as_resolved": "4%"}, "mean coordination number": {"bar": "missed, with an error in a change of 13% (15% among films), against a bar of 10% and 69% for predicting no change", "least_change_taken_as_resolved": "17%"}}}, "atoms_in_the_cell": {"Mg": 18, "N": 6, "O": 53, "Si": 22}, "density_g_per_cm3": 2.604, "youngs_modulus_gpa": 94.445, "mean_coordination": 4.3, "mean_bond_length_angstrom": 1.83, "formation_energy_ev_per_atom": -2.772, "static_dielectric_constant": 6.525, "refractive_index": 1.59, "tauc_gap_ev": 5.518, "bulk_modulus_gpa": 79.544, "shear_modulus_gpa": 36.266, "electronic_dielectric_constant": 2.489, "hse06_gap_between_levels_at_gamma_ev": 4.927, "failures": [], "structure_from_the_learned_potential": {"cubic_cell_side_angstrom": 10.834, "positions_angstrom": {"Mg": [[0.821, 9.782, 8.228], [7.973, 3.674, 8.293], [0.647, 1.592, 0.817], [1.412, 0.659, 3.695], [3.083, 2.683, 9.778], [4.286, 4.923, 1.909], [4.141, 8.001, 6.401], [8.148, 6.405, 10.574], [9.534, 9.594, 5.359], [8.127, 2.686, 1.911], [7.974, 3.923, 4.947], [9.355, 9.884, 10.502], [8.038, 8.401, 2.235], [10.435, 4.143, 10.267], [3.847, 10.444, 4.697], [4.927, 7.82, 1.351], [6.245, 7.033, 4.517], [2.626, 10.24, 0.622]], "N": [[0.237, 9.664, 3.992], [0.576, 1.0, 7.635], [3.605, 7.186, 8.676], [6.588, 4.137, 1.628], [6.381, 9.372, 1.484], [4.196, 9.677, 7.625]], "O": [[7.6, 10.441, 6.014], [2.561, 5.767, 6.67], [10.004, 3.308, 1.14], [7.87, 8.678, 4.236], [3.701, 3.169, 2.25], [9.476, 9.414, 1.582], [7.859, 0.831, 1.968], [0.355, 4.881, 3.082], [10.582, 8.652, 9.549], [7.34, 10.606, 9.985], [9.14, 3.324, 3.52], [5.371, 6.476, 6.085], [9.728, 3.081, 8.725], [7.371, 5.483, 4.011], [7.412, 1.564, 7.996], [5.053, 8.956, 10.123], [2.34, 0.77, 5.486], [0.698, 2.204, 2.813], [6.131, 0.017, 3.776], [1.547, 6.887, 10.734], [5.284, 1.093, 1.497], [0.273, 8.868, 6.427], [7.048, 2.362, 10.452], [2.441, 9.577, 9.609], [1.058, 2.722, 9.896], [4.495, 4.027, 6.293], [7.605, 2.151, 5.431], [3.138, 8.51, 1.4], [1.034, 6.972, 4.535], [3.276, 0.508, 2.985], [2.876, 4.844, 9.153], [2.502, 6.144, 2.321], [2.733, 8.807, 5.169], [5.446, 5.374, 8.423], [5.416, 8.874, 5.075], [7.445, 4.732, 9.912], [7.712, 8.217, 10.209], [0.947, 10.572, 1.565], [5.376, 0.918, 6.465], [1.918, 3.208, 6.427], [0.831, 6.569, 8.348], [3.192, 1.541, 7.899], [2.883, 1.371, 0.516], [0.637, 7.918, 2.015], [7.154, 4.508, 6.723], [7.926, 6.565, 1.661], [4.838, 3.856, 10.275], [9.985, 6.041, 10.21], [2.662, 4.769, 4.403], [5.5, 6.456, 2.713], [5.172, 0.961, 9.158], [10.265, 0.745, 10.069], [4.573, 6.189, 0.244]], "Si": [[1.996, 7.391, 1.36], [3.779, 1.638, 1.901], [6.735, 9.718, 4.768], [1.584, 5.73, 3.659], [10.785, 1.842, 8.964], [6.929, 5.57, 2.454], [0.237, 7.137, 9.763], [5.648, 5.096, 6.849], [6.582, 9.256, 10.625], [1.905, 1.596, 6.791], [0.075, 9.424, 2.306], [6.734, 1.162, 9.448], [4.352, 5.558, 9.609], [10.517, 3.446, 2.719], [6.448, 0.152, 2.131], [3.776, 8.842, 9.033], [2.94, 4.363, 5.941], [4.438, 0.467, 7.758], [1.138, 8.565, 5.048], [2.368, 6.144, 8.223], [7.005, 1.147, 6.424], [6.403, 3.859, 10.813]]}}, "structure_relaxed_by_dft": {"cubic_cell_side_angstrom": 10.821, "positions_angstrom": {"Mg": [[0.825, 9.778, 8.226], [7.961, 3.693, 8.288], [0.639, 1.582, 0.809], [1.42, 0.657, 3.685], [3.07, 2.687, 9.768], [4.281, 4.928, 1.923], [4.137, 7.997, 6.393], [8.14, 6.404, 10.56], [9.524, 9.577, 5.371], [8.12, 2.692, 1.909], [7.972, 3.925, 4.946], [9.338, 9.873, 10.488], [8.043, 8.386, 2.251], [10.43, 4.136, 10.251], [3.842, 10.425, 4.69], [4.926, 7.806, 1.347], [6.236, 7.033, 4.523], [2.63, 10.235, 0.616]], "N": [[0.236, 9.647, 3.988], [0.555, 1.0, 7.616], [3.61, 7.167, 8.669], [6.583, 4.134, 1.646], [6.381, 9.362, 1.481], [4.181, 9.667, 7.618]], "O": [[7.592, 10.436, 6.019], [2.563, 5.736, 6.667], [9.992, 3.313, 1.137], [7.868, 8.67, 4.241], [3.719, 3.167, 2.272], [9.466, 9.394, 1.573], [7.868, 0.834, 1.952], [0.359, 4.878, 3.068], [10.568, 8.645, 9.54], [7.326, 10.601, 9.977], [9.131, 3.316, 3.521], [5.352, 6.467, 6.078], [9.704, 3.081, 8.721], [7.375, 5.493, 4.021], [7.398, 1.572, 7.992], [5.039, 8.946, 10.118], [2.339, 0.747, 5.482], [0.705, 2.2, 2.803], [6.139, 0.022, 3.763], [1.549, 6.873, 10.715], [5.287, 1.089, 1.481], [0.289, 8.859, 6.428], [7.034, 2.366, 10.453], [2.424, 9.561, 9.599], [1.054, 2.71, 9.883], [4.499, 4.001, 6.253], [7.584, 2.151, 5.411], [3.141, 8.508, 1.392], [1.03, 6.96, 4.53], [3.282, 0.498, 2.979], [2.859, 4.83, 9.154], [2.506, 6.135, 2.306], [2.74, 8.786, 5.147], [5.42, 5.323, 8.403], [5.409, 8.875, 5.077], [7.422, 4.738, 9.908], [7.699, 8.21, 10.172], [0.954, 10.559, 1.565], [5.363, 0.919, 6.461], [1.904, 3.195, 6.393], [0.83, 6.566, 8.325], [3.173, 1.546, 7.891], [2.883, 1.38, 0.518], [0.641, 7.907, 2.01], [7.149, 4.505, 6.71], [7.909, 6.566, 1.654], [4.821, 3.848, 10.28], [9.973, 6.029, 10.191], [2.673, 4.769, 4.384], [5.493, 6.455, 2.719], [5.155, 0.969, 9.153], [10.245, 0.74, 10.063], [4.585, 6.18, 0.247]], "Si": [[2.0, 7.387, 1.35], [3.785, 1.638, 1.902], [6.73, 9.717, 4.769], [1.587, 5.725, 3.647], [10.759, 1.835, 8.951], [6.927, 5.568, 2.464], [0.236, 7.128, 9.745], [5.636, 5.079, 6.828], [6.571, 9.245, 10.607], [1.888, 1.587, 6.778], [0.075, 9.413, 2.303], [6.718, 1.172, 9.445], [4.346, 5.534, 9.602], [10.508, 3.441, 2.716], [6.454, 0.153, 2.12], [3.764, 8.827, 9.021], [2.939, 4.344, 5.919], [4.419, 0.471, 7.753], [1.141, 8.554, 5.039], [2.367, 6.131, 8.213], [6.99, 1.158, 6.42], [6.389, 3.862, 10.819]]}}, "run_times": ["melt and quench on the learned potential PET-MAD-S 1.6 (with VASP's single points, to correct its pressure), 6 runs (99 atoms): 2,606 to 4,234 s each on 4 vCPUs (Intel Xeon).", "r²SCAN+rVV10 relaxation in VASP, 6 runs (99 atoms): 233 to 387 s each on 16 vCPUs (AMD EPYC, Intel Xeon).", "r²SCAN response to a field in VASP, 4 runs (99 atoms): 833 to 1,129 s each on 16 vCPUs (AMD EPYC).", "r²SCAN+rVV10 force constants in VASP, 4 runs (99 atoms): 323 to 405 s each on 16 vCPUs (AMD EPYC, Intel Xeon).", "r²SCAN+rVV10 elastic constants in VASP, 6 runs (99 atoms): 532 to 994 s each on 16 vCPUs (AMD EPYC, Intel Xeon).", "HSE06 levels in VASP, 4 runs (99 atoms): 125 to 152 s each on 16 vCPUs (AMD EPYC, Intel Xeon).", "r²SCAN optical spectrum in VASP, 4 runs (99 atoms): 346 to 646 s each on 16 vCPUs (AMD EPYC, Intel Xeon)."]}